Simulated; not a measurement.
{"formula": "BP", "space_group": "F-43m", "property": "relaxed structure and ground state", "method": {"name": "r²SCAN-L", "program": "VASP 6.6.1", "in_general": "The crystal is relaxed with density functional theory in VASP, a plane-wave PAW code, using r²SCAN-L, a meta-GGA functional that takes the density's Laplacian in place of the orbitals' kinetic energy, with spin. DFT starts from a learned potential's guess (PET-MAD or PET-OMat) where that lies near the starting structure, and from the starting structure too where the guess goes far. A few collinear magnetic orders are tried wherever a moment survives, and the relaxation keeps the starting symmetry unless such an order lowers it. All this is at 0 K, for perfectly ordered crystals, without zero-point energy, spin–orbit coupling, a Hubbard U or long-range dispersion forces. VASP gives the energies, forces and stresses, and our own optimiser moves the atoms and the cell, with the stress corrected for the finite cutoff. With moments it converges badly in VASP at these settings. In our tests on 16 small magnets a tenth of its runs failed, and only four crystals had a result after four or more hours on 16 CPUs. Four elements that it doesn't take here converged in it to energies that seem too low by over 0.1 eV per atom, and a compound could do the same.", "caveats": ["In our tests this functional took one or more elements, which it isn't run on, to energies that seem too low by over 0.1 eV per atom. A compound could do the same."]}, "structure": {"cell": {"a": 4.54}, "sites": [["B", "4a", 0, 0, 0], ["P", "4c", 0.25, 0.25, 0.25]], "relaxed_in": "r²SCAN-L", "starting_structure": "a measured one from the Crystallography Open Database", "before_relaxation": {"space_group": "F-43m", "cell": {"a": 4.55}, "sites": [["B", "4a", 0, 0, 0], ["P", "4c", 0.25, 0.25, 0.25]]}}, "values": {"volume_Å3_per_atom": 11.69, "density_g_per_cm3": 2.97, "formation_energy_eV_per_atom": -0.455, "band_gap_eV": 1.42, "least_direct_gap_eV": 3.45, "magnetic_order": "none"}, "measured": ["Measured at an unlisted temperature: a = 4.538 Å (Wyckoff, Crystal Structures, volume 1, 1963; COD 9008835). The relaxed volume is 0.1% larger.", "The calculation began from the structure of COD 1541726 (Nature (London) 179, 1075, 1957)."], "notes_on_the_results": {"notes": ["Relaxed BP: space group F-43m, 2 atoms in the primitive cell, 11.69 Å³ per atom, 2.97 g/cm³", "Neighbours: B has 4 P at 1.97 Å. P has 4 B at 1.97 Å.", "Formation energy: −0.455 eV per atom, from α-rhombohedral B (space group R-3m) and black P (space group Cmce; measured enthalpies start from red P or else from white P, which lies higher).", "Magnetism: no moments survive from a start with parallel spins.", "Band gap (r²SCAN-L): 1.42 eV, indirect, from Γ to a point near k = (0.82, 0, 0). The least direct gap is 3.45 eV, at Γ. Here k is in the reciprocal axes of the conventional cell."]}, "run_times": {"this_calculation": ["VASP, r²SCAN-L single point, 2 runs (2 atoms): 11 s (6×6×6 k-mesh, spin-polarised, light settings) and 14 s (9×9×9 k-mesh) on 4 vCPUs (AMD EPYC).", "The learned potential PET-OMat, finite-difference Hessian to precondition DFT's relaxation (2 atoms): 8 s on 4 vCPUs (AMD EPYC).", "VASP, r²SCAN-L relaxation (2 atoms, 6×6×6 k-mesh, 3 steps): 20 s on 4 vCPUs (AMD EPYC).", "VASP, r²SCAN-L single point with band energies (2 atoms, 7×7×7 k-mesh, bands at 116 k-points): 28 s on 4 vCPUs (AMD EPYC).", "Together these used 5.4 vCPU-minutes."]}}